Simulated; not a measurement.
{"formula": "BaCa2MgRh", "space_group": "P4/mmm", "property": "plasma frequency and Fermi velocity", "method": {"name": "r²SCAN", "program": "The DFT code and BoltzTraP2 26.3.1", "known_error": "In our tests on 28 metals, its plasma frequencies missed the measured ones by 13% in the median and were mostly too high, most of all in the magnets Fe and FeSn, at 1.7 and 2.6 times the measured."}, "notes": ["BoltzTraP2 interpolated the bands from 320 irreducible k-points. The sums over the Fermi surface are at 300 K, without spin–orbit coupling. The plasma frequency is Drude's, unscreened. All electrons are taken to have one mean free path λ, which isn't calculated. Correlations that make electrons heavier are left out.", "These are the figures of the magnetic order that is given, and can change much with that order.", "The remaining notes are on the crystal's structure and ground state.", "r²SCAN can give a metal moments that are too large, or that the real one lacks, and can choose the wrong order."], "caution": "The crystal's structure or ground state is in some doubt; see the notes after the results.", "values": {"plasma_frequency_eV": 3.34, "rms_fermi_velocity_1e5_m_per_s": 4.35, "resistivity_times_mean_free_path_1e-16_ohm_m2": 20.5, "lowest_plasma_frequency_eV": 2.94, "highest_plasma_frequency_eV": 4.01, "resistivity_times_mean_free_path_along_best_axis_1e-16_ohm_m2": 13.8, "resistivity_times_mean_free_path_along_worst_axis_1e-16_ohm_m2": 27.1, "spin_polarisation_of_current_percent": 2}, "structure": {"cell": {"a": 5.54, "c": 5.364}, "sites": [["Ba", "1a", 0, 0, 0], ["Ca", "2e", 0, 0.5, 0.5], ["Mg", "1c", 0.5, 0.5, 0], ["Rh", "1d", 0.5, 0.5, 0.5]], "relaxed_in": "r²SCAN", "starting_structure": "a calculated one from the Alexandria database"}, "ground_state": {"method": "r²SCAN", "program": "dft", "energy_above_hull_meV_per_atom": 59, "magnetic_order": "ferromagnetic", "kind_of_order_is_decided_in_this_method": false}, "notes_on_the_results": {"notes": ["The plasma frequency is 2.94 eV in the ab plane and 4.01 along c, with a root mean square of 3.34.", "The resistivity times λ is 27.1 × 10⁻¹⁶ Ω m² in the ab plane and 13.8 along c, with a harmonic mean of 20.5.", "The mean plasma frequency is 2.38 eV for the majority spin and 2.34 eV for the minority spin, which add in squares. In these sums the two spins have 0.40 and 0.34 states per eV and atom, with root-mean-square velocities of 4.23 and 4.48 × 10⁵ m/s. With one relaxation time, the current's spin polarisation is 2%, in favour of the majority spin.", "The remaining notes are on the crystal's structure and ground state.", "The magnetic order is undecided, since the lowest states are too close to rank with confidence."]}, "run_times": {"this_property": ["r²SCAN single point with band energies (5 atoms, 588 k-points, bands at 58 k-points, spin-polarised): 40 s on 4 vCPUs (AMD EPYC).", "r²SCAN single point with band energies, 4 runs (5 atoms, 588 k-points, spin-polarised): from 11 s (bands at 129 k-points) to 19 s (bands at 320 k-points) on 16 vCPUs (AMD EPYC), summing to 62 s.", "BoltzTraP2, band interpolation and Boltzmann transport, 3 runs (5 atoms, 7 bands): from 4 s (58 irreducible k-points) to 5 s (320 irreducible k-points) on 4 vCPUs (Intel Xeon), summing to 13 s.", "Together these used 20 vCPU-minutes."]}}